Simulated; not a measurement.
{"material": "amorphous W₆₂N₃₈", "nominal_atomic_percent": {"N": 38, "W": 62}, "how_its_cells_were_made": "The learned potential PET-MAD-S 1.6 cooled 6 melts of about 100 atoms (starting temperature 4000 to 4400 K) at 89 to 97 K/ps, with its pressure corrected to DFT's, to 45% of their starting temperature, and then to 300 K in a few ps. VASP, in r²SCAN at one k-point, without spin, then relaxed each glass's atoms and volume at 0 K. Springs keep nitrogen atoms from pairing while a cell is hot, so a real melt might lose that nitrogen as gas. So fast a quench leaves more disorder than a real glass has, and the composition may really crystallise or unmix.", "cell": "Number 1 of 6. One cell's values scatter about the glass's.", "atoms_in_the_cell": {"N": 38, "W": 62}, "structure": {"method": "A learned potential's quench, relaxed in r²SCAN by VASP.", "cubic_cell_side_angstrom": 10.959, "positions_angstrom": {"N": [[7.89, 5.18, 7.06], [0.21, 8.63, 8.15], [4.92, 9.58, 9.17], [6.02, 0.79, 4.75], [2.67, 0.94, 2.75], [3.12, 3.79, 9.07], [1.33, 7.83, 5.79], [8.55, 8.75, 5.54], [3.46, 2.62, 4.72], [3.61, 8.83, 6.93], [2.23, 1.02, 8.44], [7.85, 9.15, 2.66], [10.64, 5.06, 3.4], [1.15, 1.98, 6.34], [10.52, 5.61, 6.27], [10.49, 8.45, 4.07], [10.0, 10.74, 6.95], [4.51, 6.36, 6.42], [9.27, 3.52, 10.55], [7.95, 10.03, 8.71], [4.81, 1.37, 8.26], [3.31, 0.16, 6.01], [5.74, 3.29, 6.16], [9.18, 6.51, 1.32], [7.83, 6.12, 4.19], [1.82, 6.43, 8.52], [6.2, 3.73, 8.82], [6.42, 5.13, 1.36], [0.62, 3.77, 9.5], [9.3, 3.05, 5.15], [8.56, 3.61, 2.76], [0.07, 10.48, 2.11], [9.08, 0.25, 4.4], [3.34, 7.72, 10.15], [6.99, 7.11, 10.77], [5.48, 7.01, 3.2], [2.12, 4.45, 6.56], [5.25, 6.14, 8.88]], "W": [[0.02, 10.42, 4.11], [3.66, 5.81, 3.39], [9.32, 5.54, 10.61], [0.55, 10.74, 8.32], [9.82, 6.78, 3.2], [5.87, 5.09, 7.31], [1.23, 5.21, 2.01], [9.16, 2.37, 1.27], [5.9, 6.96, 5.11], [8.08, 6.57, 8.55], [2.24, 0.47, 10.39], [2.06, 9.9, 2.02], [7.33, 8.99, 7.09], [0.8, 1.51, 1.66], [10.68, 10.39, 0.09], [6.24, 10.15, 1.61], [8.35, 8.34, 0.93], [3.94, 1.4, 1.15], [9.0, 10.95, 2.23], [8.5, 0.95, 7.89], [3.89, 4.37, 5.58], [1.65, 2.88, 8.06], [7.0, 4.7, 3.11], [7.37, 10.06, 4.35], [4.59, 0.12, 3.37], [4.14, 8.56, 3.3], [5.55, 0.49, 9.96], [10.48, 8.85, 6.2], [8.7, 6.73, 5.83], [3.56, 5.65, 9.96], [3.56, 10.61, 7.98], [5.1, 9.85, 5.73], [9.48, 8.83, 9.31], [2.07, 3.36, 0.01], [10.52, 3.11, 3.54], [2.48, 3.16, 2.98], [2.45, 9.43, 5.32], [6.68, 8.84, 9.88], [5.14, 7.88, 7.81], [10.59, 6.61, 7.91], [1.56, 8.51, 9.7], [5.51, 7.09, 1.27], [0.06, 7.66, 0.86], [0.85, 5.69, 10.2], [6.34, 5.14, 10.32], [4.71, 2.93, 9.89], [10.33, 1.52, 5.93], [4.42, 4.36, 1.36], [5.27, 2.81, 3.75], [1.96, 1.14, 4.77], [7.67, 2.7, 9.69], [7.88, 1.95, 3.95], [7.89, 3.21, 6.46], [2.55, 6.57, 6.72], [8.17, 0.1, 10.56], [4.04, 9.4, 0.12], [6.52, 1.81, 1.33], [6.07, 1.29, 6.76], [2.76, 7.21, 1.1], [1.07, 5.19, 4.91], [10.58, 2.01, 9.83], [1.37, 7.7, 3.59]]}}, "density": {"method": "The volume that VASP's r²SCAN gave after the learned potential's quench.", "known_error": "Against 31 measured amorphous metals it was 3% high on average, and its root-mean-square error in a change was 9%.", "g_per_cm3": 15.1}, "resistivity": {"method": "Calculated by the Kubo–Greenwood formula, in r²SCAN without spin, by our plane-wave PAW DFT code, at 500 eV on a shifted 3×3×3 mesh. The formula's delta function is broadened to a half-width of 0.1 eV at 1/e of its height. The conductivity is averaged over the axes. The structure is VASP's relaxed one, with no thermal motion, so the temperature enters only by the Fermi function. Spin–orbit coupling, localisation beyond the cell, and a real sample's impurities, voids and surfaces are left out.", "known_error": "It narrowly missed our bar on 93 measured amorphous metals with under 40% of Mn, Fe and Co. It was about 10% low on average, and the root-mean-square error of the logarithm was 26% (32% among films), against 53% for one constant. By a split made afterwards, the 71 that are based on transition metals give 21% against 28%, with 83% of clearly different pairs in the right order, where our bar is 85%. All ten that measure over 300 µΩ cm came out at 0.4 to 0.7 of that. Only one of the 93 held nitrogen, and none was a boride or phosphide of an early transition metal.", "cautions": ["Some of these results are doubtful; see the notes after them."], "at_300_k_microohm_cm": 243.0, "at_other_broadenings_microohm_cm": {"0.05 eV": 263.0, "0.2 eV": 233.0, "0.4 eV": 216.0}, "notes_on_the_results": {"cautions": ["In this cell, the program found no broadening at which the conductivity is level at 300 K.", "The ten checked alloys that were calculated at over 200 µΩ cm came out at 0.5 to 1.4 of their measured values, and mostly too low."]}}, "density_of_states": {"method": "Our sums over the same levels, in r²SCAN without spin, by our plane-wave PAW DFT code, each broadened by exp(−x²/s²) with s = 0.15 eV, and counting both spins.", "known_error": "It wasn't checked against measurements. A measured Sommerfeld coefficient is larger than the bare one, by the electrons' coupling to vibrations and spins.", "at_the_fermi_level_per_ev_and_atom": 0.42}, "run_times": ["r²SCAN ground state and Kubo–Greenwood sums in our DFT code (100 atoms): 160 s on 16 vCPUs (AMD EPYC)."]}